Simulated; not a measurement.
{"property": "XPS core-level shifts at a defect", "host": "monoclinic ZrO₂", "formula": "ZrO2", "space_group": "P2_1/c", "defect": "Ge on a site of Zr next to N on a site of O", "symbol": "Ge_Zr–N_O(+1)", "charge": 1, "series": ["Core-level shifts of Ge in monoclinic ZrO₂", "Core-level shifts of N in monoclinic ZrO₂", "Core-level shifts of the host's atoms around a guest on a site of Zr next to N on a site of O in monoclinic ZrO₂"], "method": "Every value is calculated by DFT, and not measured, in the plane-wave PAW program VASP 6.6.1. The cell has 144 sites, on a lattice from r²SCAN in our DFT code, with one mean-value k-point, a cutoff of 410 eV, a finer grid for the density than usual and the PAW files Ge_d_GW, N, O and Zr_sv. The start is the lowest state of this charge in an earlier search of many sites, shapes and spins, in r²SCAN and HSE06. Its relaxation is in the meta-GGA r²SCAN, as a closed shell. That state's bonds, charges and core levels are used to choose at most three atoms, within 5.5 Å of the defect. On that structure, r²SCAN, the screened hybrid HSE06 and the GGA PBEsol give each one's binding energy as the difference of two total energies (ΔSCF), without and with a whole core hole. Its electron leaves the cell, the valence electrons relax, and the atoms and the other core electrons are held. The hole has no spin, and there is no spin–orbit coupling. Such an energy holds a constant of the PAW file, so only its shift is given, from a reference in the same supercell. Our own code aligns each cell with the perfect one by its far atoms' core levels, and takes out the potential of a charged defect's images, as Kumagai and Oba's point charges (Phys. Rev. B 89, 195205) in the crystal's calculated static permittivity. Bader charges are from critic2, with the smooth valence density summed in the whole density's basins, so they can differ from all-electron ones. The warm-ups start from neutral atoms' density, which in a charged cell draws a harmless warning from VASP's mixer (BRMIX).", "definitions": "A positive shift is to a higher binding energy. It's that between two peaks of one sample, with one Fermi level, in the limit of few defects. A defect that moves the Fermi level also moves all the peaks together, which isn't counted. A charged defect's own potential is counted, with no screening by free carriers or by a nearby defect of the other sign. The initial-state part is from the Kohn–Sham core level in the ground state, and the screening part is the rest, which is negative where the electrons screen the hole better than at the reference. The final state is the one that an SCF with a closed shell reached, and there are no satellites, widths or intensities. Few atoms lie beside a dilute defect, so a shift doesn't show that its peak could be seen. A small v is a vacancy.", "lab_check": "This method missed its lab check, whose mark was a mean miss of 25%. On 36 shifts of a host's atom with one or two known bonds changed, r²SCAN's mean miss was 0.63 eV, or 56% of the measured shifts' mean size (59% in HSE06 and 52% in PBEsol). Of the 34 that were measured at 0.3 eV or more, it gave 33 the right sign and 1 almost no shift, but it gave the smaller shift of Si–H in silicon the wrong sign. All are lines of O, C, Si, Ge or As, so no metal's line was checked, and none was measured at a lone defect in a bulk crystal. They are of the same bond at a surface, at an interface or in a film, where its strain, screening and charge differ. Our shift was too large in 13 of the 14 where our defect was charged (mostly O–H), and too small in 15 of the 22 where it was neutral. On 6 shifts between two forms of a guest, mostly in heavily doped or implanted samples, r²SCAN's mean miss was 2.55 eV (89%), with every sign right. Most of that miss is from two shifts in SiO₂ between forms of opposite charge, which it made about 2.5 times too large.", "known_error": "In our tests in r²SCAN, a cell about twice as large moved 35 shifts at 16 charged defects by a mean 0.02 eV (1.5% of their mean size) and at most 0.08, and 12 shifts at 6 neutral ones by a mean 0.04 eV (6%) and at most 0.15, at a deep defect in silicon. A cutoff of 600 eV with harder PAW files for the light elements moved 20 shifts by a mean 0.01 eV (0.7%). Like atoms' core levels in the perfect cells differ by up to 0.04 eV, and mostly by under 0.01, so a shift of under 0.1 eV means little. Searching 61 defects again, with three times the random moves, found a lower state at 7 of their 183 stable charges (4%).", "lines": [{"line": "Ge 2p", "atom": "Ge1", "which": "the defect's own Ge", "neighbours_in_r²SCAN": "4 O at 1.79 to 1.98 Å and 1 N at 1.88 Å", "Bader_charge_in_r²SCAN_e": 2.38, "against": "the line of Ge_Zr(0) in the same crystal", "shift_eV": {"r²SCAN": -0.06, "HSE06": -0.07, "PBEsol": -0.02}, "agreement_between_methods": "The three methods agree that it's within 0.1 eV of zero. They span 0.05 eV.", "parts_in_r²SCAN_eV": {"initial_state": 0.02, "screening": -0.08}, "alignment_and_images_included_in_r²SCAN_eV": 0.18, "reference_sites_in_r²SCAN": [{"neighbours": "6 O at 1.86 to 2.18 Å", "Bader_charge_e": 2.47}]}, {"line": "N 1s", "atom": "N2", "which": "the defect's own N", "neighbours_in_r²SCAN": "1 O at 1.49 Å, 1 Ge at 1.88 Å and 2 Zr at 2.26 to 2.44 Å", "Bader_charge_in_r²SCAN_e": -0.87, "against": "the line of N_O(-1) in the same crystal", "shift_eV": {"r²SCAN": 3.46, "HSE06": 3.52, "PBEsol": 3.31}, "agreement_between_methods": "The three methods agree on the sign. They span 0.21 eV, or 6% of their mean size.", "parts_in_r²SCAN_eV": {"initial_state": 3.15, "screening": 0.31}, "alignment_and_images_included_in_r²SCAN_eV": 0.22, "reference_sites_in_r²SCAN": [{"neighbours": "4 Zr at 2.11 to 2.19 Å and 4 O at 2.59 to 2.72 Å", "Bader_charge_e": -1.69}]}, {"line": "Zr 3d", "atom": "Zr9", "which": "the Zr whose bonds the defect changes most, or one of several such, which is on or near a site of its own, 2.3 Å from the nearest part of the defect", "neighbours_in_r²SCAN": "6 O at 2.03 to 2.30 Å and 1 N at 2.26 Å", "Bader_charge_in_r²SCAN_e": 2.62, "against": "the line of Zr in the perfect crystal", "shift_eV": {"r²SCAN": 0.1, "HSE06": 0.11, "PBEsol": 0.11}, "agreement_between_methods": "The three methods don't settle the sign, as at least one is within 0.1 eV of zero. They span 0.01 eV, or 9% of their mean size.", "parts_in_r²SCAN_eV": {"initial_state": 0.17, "screening": -0.07}, "alignment_and_images_included_in_r²SCAN_eV": 0.07, "reference_sites_in_r²SCAN": [{"neighbours": "7 O at 2.05 to 2.27 Å", "Bader_charge_e": 2.67}]}], "structure_in_r²SCAN": {"shape": "One Ge lies 0.41 Å from a 7-fold site of Zr, with 4 O at 1.79 to 1.98 Å and 1 N at 1.88 Å. One N lies between the sites, with 1 O at 1.49 Å, 1 Ge at 1.88 Å and 2 Zr at 2.26 to 2.44 Å. A 3-fold site of O is empty, 2.35 Å from the Ge and 1.31 Å from the N. Those two atoms are 1.88 Å apart. The empty site of O is of kind 2 of 2, which has 3 Zr at 2.05 to 2.16 Å in the perfect crystal.", "largest_force_eV_per_Å": 0.04, "triplet_above_the_closed_shell_at_this_structure_and_k_point_eV": 3.8, "nearest_and_most_shifted_atoms": {"columns": "atom, x, y and z (Å from the defect's middle), Bader charge (e), and initial-state shift (eV; Ge 2p, N 1s, O 1s and Zr 3d) from its own site in the perfect crystal, or for one of the defect's own atoms from its reference", "rows": ["Ge1 0.308 1.170 -0.597 +2.38 +0.02", "N2 0.489 -0.460 0.319 -0.87 +3.15", "O3 1.580 -0.336 1.331 -0.94 +2.12", "O4 -1.328 1.888 -0.668 -1.32 +0.71", "O5 1.395 2.276 -1.621 -1.35 +0.76", "O6 -0.306 0.177 -2.149 -1.31 +0.45", "O7 1.049 2.212 0.911 -1.34 +0.40", "Zr8 -2.682 -1.881 -0.036 +2.62 +0.41", "Zr9 -0.034 -1.406 2.306 +2.62 +0.17", "Zr10 2.525 -1.753 -0.073 +2.65 -0.07", "O11 -1.756 -2.392 1.789 -1.32 +0.43", "O12 2.261 -0.422 -1.652 -1.31 -0.56", "O13 1.039 -2.976 1.021 -1.35 -0.02", "O14 -1.323 -3.210 -0.743 -1.30 +0.28", "O15 -1.227 0.133 2.882 -1.31 +0.25", "O16 -3.159 -0.341 -1.395 -1.37 +0.32", "O17 -4.126 -2.946 0.969 -1.34 +0.48"]}, "references": {"Ge_Zr(0)": "One Ge lies on a 7-fold site of Zr, with 6 O at 1.86 to 2.18 Å.", "N_O(-1)": "One N lies on a 4-fold site of O, with 4 Zr at 2.11 to 2.19 Å and 4 O at 2.59 to 2.72 Å. The site of O that holds N is of kind 1 of 2, which has 4 Zr at 2.15 to 2.27 Å in the perfect crystal."}, "primitive_cell_Å": ["5.1534 0.0000 -0.0098", "0.0000 5.2249 0.0000", "-0.8617 0.0000 5.2606"], "supercell_matrix": [[-1, -2, -1], [1, -2, 1], [-2, 1, 1]], "nearest_image_Å": 12.5}, "run_times": ["r²SCAN relaxation in VASP, with core levels and a triplet's single point, 3 runs (144 atoms): 810 to 1,751 s each on 16 vCPUs (AMD EPYC).", "r²SCAN relaxation of the perfect cell in VASP, with core levels (144 atoms): 244 s on 16 vCPUs (Intel Xeon).", "r²SCAN single point in VASP, and its Bader charges in critic2, 4 runs (144 atoms): 233 to 491 s each on 16 vCPUs (AMD EPYC, Intel Xeon).", "r²SCAN single points without a core hole and with each, in VASP, from a semilocal warm-up, 5 runs (144 atoms): 432 to 846 s each on 16 vCPUs (AMD EPYC, Intel Xeon).", "HSE06 single point without a core hole, in VASP, from a semilocal warm-up, 4 runs (144 atoms): 681 to 1,569 s each on 16 vCPUs (AMD EPYC, Intel Xeon).", "HSE06 single point with a core hole, in VASP, from a semilocal warm-up, 8 runs (144 atoms): 877 to 1,497 s each on 16 vCPUs (AMD EPYC, Intel Xeon).", "PBEsol single points without a core hole and with each, in VASP, from a semilocal warm-up, 5 runs (144 atoms): 259 to 615 s each on 16 vCPUs (AMD EPYC).", "PBEsol single point without a core hole, in VASP, from a semilocal warm-up (144 atoms): 203 s on 16 vCPUs (AMD EPYC)."]}